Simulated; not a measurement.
{"formula": "Pr3Pt2", "space_group": "R-3", "property": "orbital make-up of the electronic states", "method": {"name": "r²SCAN, with Löwdin's projections of the states", "program": "our DFT code", "known_error": "In our tests on 61 crystals, our DFT code and VASP agreed within 0.05 eV on a centre and 1 point on a share nine times in ten, but another choice of orbitals often changes a share by 10 to 60% of itself, and typically moves a centre by 0.1 eV, or by 0.3 for an early metal's d and 0.7 for a metal's p."}, "notes": ["Our DFT code projects the states on free atoms' orbitals, made orthogonal by Löwdin's method, and our own script averages over energy, so counts and shares are approximate.", "A shell's centre is the mean energy of the middle 80% of its filled states, over all its element's atoms, and its marks are the means around their 10% and 90% points. Its count includes its share of the bonds, so a formally empty shell has one too.", "Energies are from the Fermi level, and states are counted down to −12 eV, or −17 for Pr 5d. A shell may have gaps between its marks, so its centre is a mean and needn't be a level. Weight in a distant band can pull a mark far out, and the centre too.", "Densities of states are of both spins, and are converged to about 5%, except beside narrow peaks and in dips. Those at the Fermi level are averaged over about 0.1 eV, so beside a steep edge they take in its tail.", "The rest of the states lies in shells that aren't named, such as most elements' outer s, or in no orbital, as between the atoms. Most metals' empty p shells aren't projected on, so their neighbours' counts and shares take in part of that weight.", "The d shell of Pr is wide enough to take in part of the neighbours' states, so its weight in the filled states and at the Fermi level can be too high.", "These states are calculated without spin–orbit coupling, which would split Pt 5d.", "The remaining notes are on the crystal's structure and ground state.", "Pr is calculated as trivalent, with its 4f electrons held in the core, so their moment and levels are left out. Its PAW file is pslibrary's, regenerated with an added f projector that was set by agreement with VASP.", "The ground state's values with spin–orbit coupling are our DFT code's without it, plus the changes that VASP finds in r²SCAN, since our DFT code can't add it with our PAW files that hold 4f electrons in the core."], "structure": {"cell": {"a": 9.056, "c": 17.221}, "sites": [["Pr", "3a", 0, 0, 0], ["Pr", "6c", 0, 0, 0.1994], ["Pr", "18f", 0.0127, 0.2589, 0.5919], ["Pt", "18f", 0.018, 0.6126, 0.5703]], "relaxed_in": "r²SCAN", "starting_structure": "a calculated one from the Materials Project"}, "values": {"filled_shells": {"Pr 5d": {"electrons_per_atom": 2.1, "centre_eV": -2.21, "lower_mark_eV": -4.4, "upper_mark_eV": -0.2}, "Pt 5d": {"electrons_per_atom": 9.0, "centre_eV": -3.49, "lower_mark_eV": -4.2, "upper_mark_eV": -2.7}}, "states_at_the_fermi_level_per_eV_per_atom": 0.91, "mean_states_per_eV_per_atom_in_ranges_from_the_fermi_level": {"−1.5 to 0 eV": 0.61, "−0.3 to 0 eV": 0.88, "0 to 0.3 eV": 0.98, "0 to 1.5 eV": 1.15}, "shares_at_the_fermi_level_percent": {"Pr 5d": 76, "Pt 5d": 6, "the rest": 17}, "states_at_the_fermi_level_per_eV_per_atom_of_its_element": {"Pr 5d": 1.15, "Pt 5d": 0.15}}, "ground_state": {"method": "r²SCAN", "program": "our DFT code", "energy_above_hull_meV_per_atom": 9, "magnetic_order_without_4f_moments": "none"}, "notes_on_the_results": {"notes": ["Within 1.5 eV of the Fermi level the density of states, per eV and atom and averaged over about 0.1 eV, is highest (1.52) at +1.00 eV. Within 1.5 eV of the Fermi level it is lowest (0.41) at −0.70 eV."]}, "run_times": {"this_property": ["Our DFT code, r²SCAN single point with density of states (15 atoms, 5×5×5 k-mesh, 9×9×9 k-mesh for the density of states): 62 s on 16 vCPUs (AMD EPYC)."]}}